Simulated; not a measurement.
{"formula": "C10H4Fe2O7S", "space_group": "P-1", "property": "Bader charges", "method": {"name": "r²SCAN+rVV10, with Bader's analysis of the density", "program": "our DFT code", "known_error": "In our tests on over 100 crystals, our DFT code's and VASP's mean charges of an element differed by 0.01 e in the median, and by about 0.3 e at most, in perchlorates, where our DFT code's match a calculation with all the electrons."}, "notes": ["Sites are numbered by element in the order of the structure's list, and are given only where an element's atoms differ by 0.05 e or more.", "A Bader charge is not an oxidation state: in a salt it's usually smaller, and in an alloy it also counts how the atoms share the space.", "Our own script averages the atoms' charges, and gives any maximum of the density on a bond between two like atoms of a non-metal or metalloid to those atoms.", "The remaining notes are on the crystal's structure and ground state.", "In a crystal of molecules, the gap in r²SCAN+rVV10 was typically 35 to 45% narrower than by G₀W₀ in our tests."], "values": {"mean_charges_e": {"Fe": 0.85, "H": 0.06, "C": 0.66, "O": -1.19, "S": -0.26}, "charges_of_unlike_sites_e": {"C1": 0.96, "C2": 0.98, "C3": 1.01, "C4": 1.03, "C5": -0.13, "C6": 1.04, "C7": 1.04, "C8": -0.02, "C9": -0.32, "C10": 1.03}, "mean_basin_volumes_Å3": {"Fe": 9.1, "H": 6.4, "C": 9.5, "O": 19.4, "S": 23.6}}, "structure": {"cell": {"a": 6.545, "b": 6.696, "c": 15.482, "alpha": 86.47, "beta": 87.25, "gamma": 64.09}, "sites": [["Fe", "2i", 0.0963, 0.2882, 0.2927], ["Fe", "2i", 0.2256, 0.0594, 0.1589], ["H", "2i", 0.2406, -0.0213, 0.4842], ["H", "2i", 0.4006, 0.7083, 0.4489], ["H", "2i", 0.5141, -0.0955, 0.4344], ["H", "2i", 0.5412, -0.047, 0.2791], ["C", "2i", 0.0381, 0.9393, 0.3352], ["C", "2i", 0.032, 0.4875, 0.7831], ["C", "2i", 0.0532, 0.1978, 0.067], ["C", "2i", 0.0742, 0.6054, 0.613], ["C", "2i", 0.254, 0.9499, 0.3465], ["C", "2i", 0.3044, 0.3699, 0.3211], ["C", "2i", 0.3329, 0.7792, 0.1357], ["C", "2i", 0.3586, 0.8829, 0.4337], ["C", "2i", 0.3655, -0.0164, 0.2709], ["C", "2i", 0.4549, 0.0977, 0.1087], ["O", "2i", 0.0542, 0.7126, 0.9917], ["O", "2i", 0.0619, 0.1355, 0.6152], ["O", "2i", 0.1252, 0.3362, 0.829], ["O", "2i", 0.1742, 0.5414, 0.5502], ["O", "2i", 0.413, 0.5915, 0.1265], ["O", "2i", 0.3995, 0.8825, 0.9287], ["O", "2i", 0.4404, 0.4217, 0.3405], ["S", "2i", 0.0869, 0.8971, 0.7638]], "relaxed_in": "r²SCAN+rVV10", "starting_structure": "a measured one from the Crystallography Open Database"}, "ground_state": {"method": "r²SCAN+rVV10", "program": "our DFT code", "energy_above_hull_meV_per_atom": 321, "magnetic_order": "none"}, "notes_on_the_results": {"notes": ["The remaining notes are on the crystal's structure and ground state.", "Its volume ends 10% smaller than in the measured structure from which it began. The calculation leaves out thermal and zero-point expansion."]}, "run_times": {"this_property": ["Our DFT code, r²SCAN+rVV10 single point with Bader charges (48 atoms, 72 k-points): 52 s on 16 vCPUs (AMD EPYC)."]}}